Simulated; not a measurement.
{"formula": "Tl3Mn2VSe6", "space_group": "C2/m", "property": "band gap", "method": {"name": "HSE06, without phonons or spin–orbit coupling", "program": "dft", "known_error": "In our tests HSE06 left no gap in two magnets that are measured to have one of about 1 eV or more."}, "notes": ["The calculation keeps the crystal's symmetry, so it could miss a gap that needs orbitals or charges to order, or atoms to pair.", "The remaining notes are on the crystal's structure and ground state.", "Without a U, r²SCAN can turn an insulating sulfide or selenide with moments into a metal, as r²SCAN did GaV₄S₈ in our tests, though most such metals had no gap in HSE06 either.", "r²SCAN can give a metal moments that are too large, or that the real one lacks, and can choose the wrong order."], "structure": {"cell": {"a": 6.677, "b": 11.57, "c": 7.712, "beta": 106.64}, "sites": [["Tl", "2a", 0, 0, 0], ["Tl", "4g", 0, 0.3351, 0], ["Mn", "4h", 0, 0.1668, 0.5], ["V", "2d", 0, 0.5, 0.5], ["Se", "4i", 0.2306, 0, 0.6848], ["Se", "8j", 0.2265, 0.3345, 0.6862]], "relaxed_in": "r²SCAN", "starting_structure": "a calculated one from the Alexandria database"}, "values": {"band_gap_eV": 0.0}, "ground_state": {"method": "r²SCAN", "program": "dft", "energy_above_hull_meV_per_atom": 39, "band_gap_eV": 0.0, "band_gap_with_spin_orbit_eV": 0.0, "magnetic_order": "ferromagnetic"}, "notes_on_the_results": {"notes": ["Neither spin has a gap at the Fermi level in HSE06."]}, "run_times": {"this_property": ["HSE06 single point with band energies (12 atoms, 4×4×4 k-mesh, bands at 11 k-points, spin-polarised): 2.9 min on 16 vCPUs (Intel Xeon).", "HSE06 single point with band energies (12 atoms, 4×4×4 k-mesh, bands at 11 k-points, spin-polarised): 2.0 min on 32 vCPUs (Intel Xeon).", "PBEsol+U single point, 2 runs (12 atoms, 12 k-points, spin-polarised): 8 to 12 s each on 4 vCPUs (Intel Xeon).", "PBEsol+U search for the lowest filling of the orbitals (12 atoms, 12 k-points, spin-polarised, light settings): 52 s on 4 vCPUs (Intel Xeon).", "Together these used 1.9 vCPU-hours."]}}